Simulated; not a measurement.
{"formula": "YMgZnIn", "space_group": "F-43m", "property": "Bader charges", "method": {"name": "r²SCAN, with Bader's analysis of the density", "program": "our DFT code", "known_error": "In our tests on over 100 crystals, our DFT code's and VASP's mean charges of an element differed by 0.01 e in the median, and by about 0.3 e at most, in perchlorates, where our DFT code's match a calculation with all the electrons."}, "notes": ["A Bader charge is not an oxidation state: in a salt it's usually smaller, and in an alloy it also counts how the atoms share the space.", "Our own script averages the atoms' charges, and gives any maximum of the density on a bond between two like atoms of a non-metal or metalloid to those atoms.", "Electrons between the atoms, as in an electride, count as an atom's unless the density has a maximum there."], "structure": {"cell": {"a": 7.067}, "sites": [["Y", "4a", 0, 0, 0], ["Mg", "4b", 0.5, 0.5, 0.5], ["Zn", "4c", 0.25, 0.25, 0.25], ["In", "4d", 0.75, 0.75, 0.75]], "relaxed_in": "r²SCAN", "starting_structure": "a calculated one from the Alexandria database"}, "values": {"mean_charges_e": {"Y": 1.43, "Mg": 1.52, "Zn": -1.17, "In": -1.77}, "mean_basin_volumes_Å3": {"Y": 17.4, "Mg": 7.1, "Zn": 27.3, "In": 36.4}}, "ground_state": {"method": "r²SCAN", "program": "our DFT code", "energy_above_hull_meV_per_atom": 87, "magnetic_order": "none"}, "run_times": {"this_property": ["Our DFT code, r²SCAN single point with Bader charges (4 atoms, 13×13×13 k-mesh): 14 s on 4 vCPUs (AMD EPYC)."]}}